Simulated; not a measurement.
{"what": "The least recoil energy that knocks Ti off a surface, as in sputtering and in the ion step of plasma atomic layer etching", "surface": "bare TiN(100), then modified (added O: 8 in the cell, or 11.2 per nm²)", "kick": "It's given to the Ti atom, along the outward normal.", "series": "Other records change the material, its ending, the modifier, its coverage, the kicked atoms or the angle.", "method": "Born–Oppenheimer molecular dynamics in plane-wave PAW DFT, with r²SCAN in VASP, a cutoff of 400 eV and no dipole correction. It has a shifted 2×2 mesh, Gaussian smearing of 0.2 eV, whose free energy it follows, and the PAW files N, O and Ti_pv.", "search": "The kicked atoms are given one common velocity, and the rest start still, at 0 K. Velocity Verlet moves them on VASP's forces, with no thermostat and a time step that keeps each move under about 0.1 Å. As bonds stretch, the electrons are solved again from spin-polarised starts, and a lower state is taken. A trial near the threshold then goes back to about where that state became the lower. The energy that it still gains is added to the outward motion of the kicked atoms and their ligands. A trial ends once the leading atom has turned back, or has come clear, with whatever it carries, by 2.5 Å more than the covalent radii's sum and at least 4 Å, or by 0.8 Å less once it's over the whole slab and pulled by under 0.2 eV/Å. One that does neither in 1.6 ps or 700 steps, or that nears the slab's next image, counts as not leaving. One that is clear counts as leaving if it has energy to spare. That is its kinetic energy along the normal, less the binding that remains and the numerical drift of the total energy, of which a hot molecule, or one with atoms that weren't kicked, is charged only its rise's share. The binding comes from the slab and the fragment calculated apart, each neutral and as it stands. Kicks are tried until one that takes it off and one that doesn't lie within 6%. That assumes that a stronger kick never does less, which can fail where the atom runs into others or can take them with it. Where that seemed likely, a weaker kick was tried too.", "limits": "This is one site and one direction, and counts only the first flight. What leaves is taken to be neutral, and the electrons stay in their lowest state that was found. Their total spin is free to change, which a real flight may be too quick for, and would then cost more. There are no vibrations, which would spread the threshold, and no spin–orbit coupling, which would lower it for a heavy open-shell atom. It isn't the ion energy at which sputtering begins, since an ion passes on only part of its energy, and that has to be turned outwards.", "check_against_measurements": "Three thresholds in r²SCAN were checked against electron-beam damage. A threshold's largest part is the energy to free an atom, which was checked by 24 elements' cohesive energies, without zero-point or spin–orbit terms. In r²SCAN those are a mean of 0.36 eV (6%) off, and the differences between elements 0.51 eV (25%), of which 94% have the right sign. The three thresholds meet the marks that were set beforehand, and those differences miss theirs, of 20%. Neither check has a surface of this sort, so it's unchecked.", "slab": "Ti₃₂N₃₂O₈, over 71 Å². The slab was cut from the bulk crystal, with 4 atomic layers. The lowest 2 are held at the bulk's places. The modified layer is the lowest, in r²SCAN+rVV10 in our DFT code, of those that learned potentials proposed after 11,181 trial structures. A plasma leaves a layer that is less ordered, and often thicker. Its lattice is r²SCAN+rVV10's, from our DFT code. Its free atoms were relaxed in r²SCAN in VASP, to a largest force of 0.03 eV/Å.", "threshold_in_r²SCAN": {"eV": 22.5, "between_eV": [22.29, 23.52], "found": "where the spare energy vanishes, by interpolation", "the_Ti_leaves_just_above_it_as": "Ti", "ratio_to_the_frozen_removal_energy": 1.22}, "the_kicked_atoms": {"about": "In r²SCAN, before the kick. Bonds are judged by distance, up to 1.25 times the covalent radii's sum, but none is counted between a compound's cations, and only one for an H on a non-metal. Bader's charges scatter by about 0.1 e between like atoms.", "kicked_mass_Da": 47.9, "depth_of_the_Ti_under_the_highest_atom_Å": 0.42, "bonds_to_the_rest_Å": {"Ti–N": [1.87], "Ti–O": [1.86, 1.87, 2.0, 2.05]}, "Bader_charges_e": {"the_kicked_Ti": 2.14, "mean_of_the_atoms_that_hold_it": {"N": -1.31, "O": -1.13}}}, "frozen_removal_energy": {"about": "The energy to take the kicked atoms far away with every atom frozen, theirs and the slab's, as single points on the r²SCAN structure. The slab and the free atoms are each neutral, and each the lowest that a few starting spins led to. The other methods start from r²SCAN's electronic states, and only rVV10 has long-range dispersion. Nothing relaxes, so it's more than a desorption energy.", "eV": {"r²SCAN": 18.56, "r²SCAN+rVV10": 18.81, "PBEsol": 19.29, "RPBE": 17.23}, "the_methods": "agree that it costs energy", "spread_eV": 2.06, "spread_%_of_r²SCAN's": 11.1, "moments_in_r²SCAN_μB": {"free Ti": 4, "the slab that is left": 2.21}, "note": "That is r²SCAN's lowest state of the free atom, but the real one's has 2 unpaired electrons, by ASE's table. The slab that is left has 2.1 μB in PBEsol and 2.1 μB in RPBE."}, "trials_in_r²SCAN": [{"kick_eV": 22.29, "outcome": "Ti comes clear, but would fall back", "after_fs": 182, "steps_calculated": 88, "highest_rise_Å": 5.92, "kinetic_energy_along_the_normal_eV": 0.32, "binding_that_remains_eV": 0.76, "spare_eV": -0.34, "gained_by_changes_of_spin_state_eV": 0.03, "drift_of_the_total_energy_%_of_the_kick": -0.4}, {"kick_eV": 23.52, "outcome": "Ti leaves", "after_fs": 122, "steps_calculated": 70, "highest_rise_Å": 5.83, "kinetic_energy_along_the_normal_eV": 2.02, "binding_that_remains_eV": 0.82, "spare_eV": 1.29, "gained_by_changes_of_spin_state_eV": 0.03, "drift_of_the_total_energy_%_of_the_kick": -0.4}, {"kick_eV": 26.28, "outcome": "Ti leaves", "after_fs": 91, "steps_calculated": 64, "highest_rise_Å": 5.68, "kinetic_energy_along_the_normal_eV": 5.0, "binding_that_remains_eV": 0.85, "spare_eV": 4.24, "gained_by_changes_of_spin_state_eV": 0.26, "drift_of_the_total_energy_%_of_the_kick": -0.4}], "the_slowest_flight_that_left": {"about": "In r²SCAN, after the kick of 23.52 eV. The rise, the kinetic energy and the pull are along the normal, for the centre of mass of the kicked atoms with any ligands that hung on them, less any that have broken away. Their moment is that within the PAW spheres, which hold only part of it.", "columns": ["fs", "rise_Å", "kinetic_energy_eV", "the_cell's_potential_energy_eV", "pull_back_eV_per_Å", "moment_μB"], "rows": [[5.61, 0.54, 21.84, 1.65, 4.6, 0.0], [11.52, 1.08, 19.07, 4.09, 5.78, 0.67], [16.82, 1.52, 15.85, 6.65, 8.82, 0.92], [24.06, 2.05, 11.18, 10.57, 7.95, 1.53], [32.76, 2.58, 7.48, 13.2, 5.99, 1.86], [41.44, 3.02, 5.47, 13.65, 3.31, 2.08], [53.42, 3.55, 4.26, 15.56, 1.6, 2.22], [66.7, 4.07, 3.43, 17.13, 1.61, 2.22], [81.44, 4.58, 2.74, 17.64, 0.93, 2.29], [94.71, 5.01, 2.44, 17.99, 0.61, 2.34], [111.42, 5.52, 2.15, 18.26, 0.48, 2.37]], "hardest_pull_eV_per_Å": 9.18, "at_a_rise_of_Å": 1.61, "as_Ti_comes_clear": {"angle_from_the_normal_deg": 20, "kinetic_energy_of_its_sideways_motion_eV": 0.26, "kinetic_energy_of_the_slab_eV": 2.35, "largest_move_of_an_atom_of_the_slab_Å": 1.45}}, "least_energy_of_a_particle_that_could_give_the_kick": {"about": "By the kinematics of one elastic head-on collision, from the r²SCAN threshold. They hold only for one direct hit from behind the atom, as by an electron that has crossed a thin foil, and aren't thresholds for a plasma's ions.", "an_ion_eV": {"He": 79.2, "Ne": 27.0, "Ar": 22.7, "Kr": 24.4, "Xe": 28.8}, "an_electron_keV": 363.0}, "tests_of_the_method": {"The frozen removal energy in r²SCAN on a shifted 4×4 mesh": {"eV": 18.45, "difference_eV": -0.11, "difference_%": -0.6}}, "structure": {"about": "In Å, with atoms counted from 0.", "cell": [[8.449, 0.0, 0.0], [0.0, 8.449, 0.0], [0.0, 0.0, 22.6]], "symbols": ["Ti", "Ti", "Ti", "Ti", "Ti", "Ti", "Ti", "Ti", "N", "N", "N", "N", "N", "N", "N", "N", "Ti", "Ti", "Ti", "Ti", "Ti", "Ti", "Ti", "Ti", "N", "N", "N", "N", "N", "N", "N", "N", "Ti", "Ti", "Ti", "Ti", "N", "N", "N", "N", "Ti", "Ti", "Ti", "Ti", "N", "N", "N", "N", "Ti", "Ti", "Ti", "Ti", "N", "N", "N", "N", "Ti", "Ti", "Ti", "Ti", "N", "N", "N", "N", "O", "O", "O", "O", "O", "O", "O", "O"], "positions": [[2.112, 4.224, 2.0], [4.224, 6.336, 2.0], [2.112, 0.0, 2.0], [4.224, 2.112, 2.0], [6.336, 4.224, 2.0], [0.0, 6.336, 2.0], [6.336, 0.0, 2.0], [0.0, 2.112, 2.0], [4.224, 4.224, 2.0], [6.336, 6.336, 2.0], [4.224, 0.0, 2.0], [6.336, 2.112, 2.0], [0.0, 4.224, 2.0], [2.112, 6.336, 2.0], [0.0, 0.0, 2.0], [2.112, 2.112, 2.0], [4.224, 4.224, 4.112], [6.336, 6.336, 4.112], [4.224, 0.0, 4.112], [6.336, 2.112, 4.112], [0.0, 4.224, 4.112], [2.112, 6.336, 4.112], [0.0, 0.0, 4.112], [2.112, 2.112, 4.112], [6.336, 4.224, 4.112], [0.0, 6.336, 4.112], [6.336, 0.0, 4.112], [0.0, 2.112, 4.112], [2.112, 4.224, 4.112], [4.224, 6.336, 4.112], [2.112, 0.0, 4.112], [4.224, 2.112, 4.112], [6.327, 4.271, 6.443], [0.01, 6.289, 6.446], [6.283, -0.028, 6.356], [0.053, 2.139, 6.355], [0.026, 4.217, 6.168], [2.126, 6.32, 6.209], [0.012, -0.02, 6.261], [2.12, 2.117, 6.204], [1.058, 2.95, 9.504], [3.167, 5.282, 9.572], [-0.044, -0.109, 8.589], [2.179, -0.131, 10.208], [2.051, 4.18, 8.437], [4.287, 6.381, 8.437], [1.981, -0.054, 8.353], [4.355, 2.171, 8.351], [10.592, -0.029, 6.509], [4.193, 2.14, 6.508], [10.567, -4.213, 6.562], [4.218, -2.124, 6.563], [4.215, -0.006, 6.204], [6.324, 2.13, 6.261], [4.21, -4.208, 6.208], [6.312, -2.106, 6.168], [5.279, -0.837, 9.506], [6.38, 2.223, 8.587], [4.16, -6.198, 10.206], [7.393, -3.168, 9.5], [6.403, 0.115, 8.283], [8.382, 1.996, 8.281], [6.451, -4.271, 8.287], [8.338, -2.066, 8.29], [6.019, -6.295, 10.348], [6.294, -2.005, 10.436], [2.222, 1.894, 10.517], [4.119, -8.223, 10.517], [8.496, -4.326, 10.434], [3.966, 4.057, 10.622], [0.32, -0.026, 10.351], [2.376, -1.937, 10.624]], "held_atoms": [0, 1, 2, 3, 4, 5, 6, 7, 8, 9, 10, 11, 12, 13, 14, 15, 16, 17, 18, 19, 20, 21, 22, 23, 24, 25, 26, 27, 28, 29, 30, 31], "kicked_atoms": [43], "direction_of_the_kick": [0, 0, 1], "moves_of_over_0.2_Å_by_the_end_of_the_trial_at_23.52_eV": {"Ti 33": [0.09, 0.09, 0.45], "Ti 34": [0.07, -0.06, 0.39], "Ti 35": [0.03, -0.12, 0.45], "Ti 40": [-0.15, 0.23, 0.26], "Ti 41": [-0.08, 0.09, 0.68], "Ti 42": [0.33, 0.0, 0.88], "Ti 43": [-0.46, -0.78, 5.83], "N 44": [-0.12, 0.07, 0.18], "N 45": [-0.33, 0.19, 0.38], "N 46": [0.0, 0.12, 0.23], "Ti 48": [0.01, 0.03, 0.24], "Ti 49": [0.06, -0.06, 0.21], "Ti 50": [-0.03, -0.01, 0.24], "Ti 51": [-0.09, 0.03, 0.48], "Ti 56": [-0.14, 0.09, 0.31], "Ti 57": [-0.01, 0.02, 0.29], "Ti 58": [-0.03, 0.1, 0.19], "Ti 59": [-0.14, 0.04, 0.14], "N 60": [0.1, -0.01, 0.32], "N 61": [-0.08, 0.01, 0.4], "N 63": [0.19, 0.09, 0.45], "O 64": [0.08, 0.31, 0.24], "O 66": [0.07, 0.42, 0.09], "O 67": [0.17, 0.29, 0.33], "O 68": [-0.01, 0.33, 0.28], "O 69": [0.3, 0.16, -0.17], "O 70": [0.1, -0.05, 0.64], "O 71": [0.8, -0.47, 1.11]}}, "run_times": ["r²SCAN relaxation in VASP (72 atoms): 994 s on 32 vCPUs (AMD EPYC).", "single point in VASP (r²SCAN), 7 runs (71 to 72 atoms): 175 to 1,901 s each on 32 vCPUs (AMD EPYC, Intel Xeon).", "single points of a free atom or molecule in VASP, in several spin states (r²SCAN) (1 atoms): 1,972 s on 16 vCPUs (AMD EPYC).", "a leg of a r²SCAN trajectory in VASP, 14 runs (72 atoms): 2,660 to 6,958 s each on 32 vCPUs (AMD EPYC, Intel Xeon).", "single points in VASP (r²SCAN, r²SCAN+rVV10, PBEsol, RPBE), 2 runs (71 to 72 atoms): 370 to 747 s each on 32 vCPUs (AMD EPYC, Intel Xeon).", "single points of a free atom or molecule in VASP, in several spin states (r²SCAN, r²SCAN+rVV10, PBEsol, RPBE) (1 atoms): 1,097 s on 16 vCPUs (AMD EPYC).", "r²SCAN single point in VASP, with Bader's charges by critic2 (72 atoms): 374 s on 32 vCPUs (Intel Xeon)."]}